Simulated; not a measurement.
{"formula": "Mg17AgZn11", "space_group": "Cm", "property": "Bader charges", "method": {"name": "r²SCAN, with Bader's analysis of the density", "program": "our DFT code", "known_error": "In our tests on over 100 crystals, our DFT code's and VASP's mean charges of an element differed by 0.01 e in the median, and by about 0.3 e at most, in perchlorates, where our DFT code's match a calculation with all the electrons."}, "notes": ["Sites are numbered by element in the order of the structure's list, and are given only where an element's atoms differ by 0.05 e or more.", "A Bader charge is not an oxidation state: in a salt it's usually smaller, and in an alloy it also counts how the atoms share the space.", "Our own script averages the atoms' charges, and gives any maximum of the density on a bond between two like atoms of a non-metal or metalloid to those atoms.", "Electrons between the atoms, as in an electride, count as an atom's unless the density has a maximum there."], "structure": {"cell": {"a": 10.198, "b": 14.44, "c": 8.838, "beta": 125.59}, "sites": [["Mg", "2a", 0, 0, 0], ["Mg", "2a", -0.0032, 0, 0.6556], ["Mg", "2a", 0.3145, 0, 0.7128], ["Mg", "2a", 0.3462, 0, 0.3465], ["Mg", "2a", 0.6001, 0, 0.2832], ["Mg", "4b", 0.0149, 0.3009, 0.3152], ["Mg", "4b", 0.0391, 0.3567, 0.9983], ["Mg", "4b", 0.1975, 0.1986, 0.6837], ["Mg", "4b", 0.3274, 0.3296, 0.9981], ["Mg", "4b", 0.3415, 0.3423, 0.3949], ["Mg", "4b", 0.4412, 0.1595, 0.6], ["Ag", "2a", 0.8105, 0, 0.1762], ["Zn", "2a", 0.6282, 0, 0.8078], ["Zn", "4b", -0.0054, 0.1823, 0.8126], ["Zn", "4b", 0.0967, 0.0938, 0.3657], ["Zn", "4b", 0.1818, 0.1822, 0.1835], ["Zn", "4b", 0.2252, 0.4073, 0.6324], ["Zn", "4b", 0.2741, 0.0895, 0.9993]], "relaxed_in": "r²SCAN", "starting_structure": "a calculated one from the Alexandria database"}, "values": {"mean_charges_e": {"Mg": 1.41, "Ag": -2.51, "Zn": -1.95}, "charges_of_unlike_sites_e": {"Mg1": 1.54, "Mg2": 1.43, "Mg3": 1.38, "Mg4": 1.45, "Mg5": 1.4, "Mg6": 1.37, "Mg7": 1.39, "Mg8": 1.38, "Mg9": 1.44, "Mg10": 1.39, "Mg11": 1.39, "Zn1": -1.71, "Zn2": -2.02, "Zn3": -1.99, "Zn4": -1.94, "Zn5": -1.9, "Zn6": -2.0}, "mean_basin_volumes_Å3": {"Mg": 7.8, "Ag": 38.1, "Zn": 32.6}}, "ground_state": {"method": "r²SCAN", "program": "our DFT code", "energy_above_hull_meV_per_atom": 34, "magnetic_order": "none"}, "run_times": {"this_property": ["Our DFT code, r²SCAN single point with Bader charges (29 atoms, 180 k-points): 85 s on 16 vCPUs (Intel Xeon)."]}}